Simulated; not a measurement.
{"formula": "La6ZnGe", "space_group": "I4/mmm", "property": "electric field gradients and quadrupole couplings", "method": {"name": "r²SCAN", "program": "dft", "known_error": "In our tests on 74 crystals, 83 quadrupole couplings of various elements lay typically 10% from the measured ones, and within 25% four times in five, though small ones can be far off."}, "notes": ["The gradients are for atoms at rest. Vzz is the tensor's principal value of largest size. A coupling is the size of eQVzz/h, for the isotope's tabulated quadrupole moment Q (Stone, IAEA, INDC(NDS)-0833, 2021). A site's number counts its element's sites in the structure's order."], "caution": "Some of these results are doubtful; see the notes after them.", "structure": {"cell": {"a": 5.601, "c": 15.562}, "sites": [["La", "4e", 0, 0, 0.2759], ["La", "8g", 0, 0.5, 0.1046], ["Zn", "2a", 0, 0, 0], ["Ge", "2b", 0, 0, 0.5]], "relaxed_in": "r²SCAN", "starting_structure": "a calculated one from the Alexandria database"}, "values": {"sites": {"La1": {"Vzz_1e21_V_per_m2": -4.24, "asymmetry": 0.0, "Vzz_axis": "along c (towards a neighbouring Ge)", "isotope": "139La", "quadrupole_coupling_size_MHz": 21.1, "highest_NQR_line_MHz": 4.52}, "La2": {"Vzz_1e21_V_per_m2": -12.5, "asymmetry": 0.75, "Vzz_axis": "at right angles to c", "isotope": "139La", "quadrupole_coupling_size_MHz": 62.5, "highest_NQR_line_MHz": 12.6}, "Zn": {"Vzz_1e21_V_per_m2": -1.8, "asymmetry": 0.0, "isotope": "67Zn", "quadrupole_coupling_size_MHz": 5.3, "highest_NQR_line_MHz": 1.59}, "Ge": {"Vzz_1e21_V_per_m2": -1.35, "asymmetry": 0.0, "isotope": "73Ge", "quadrupole_coupling_size_MHz": 6.39, "highest_NQR_line_MHz": 1.07}}}, "ground_state": {"method": "r²SCAN", "program": "dft", "energy_above_hull_meV_per_atom": 93, "magnetic_order": "none"}, "notes_on_the_results": {"notes": ["At Zn and Ge, a coarser mesh of k-points may change the gradient by up to a quarter, or by 0.04 × 10²¹ V/m² where it is small."]}, "run_times": {"this_property": ["r²SCAN single point with electric field gradients (8 atoms, 1,728 k-points): 11 s on 16 vCPUs (AMD EPYC).", "r²SCAN single point with electric field gradients (8 atoms, 800 k-points): 45 s on 4 vCPUs (Intel Xeon).", "Together these used 5.9 vCPU-minutes."]}}